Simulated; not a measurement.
{"formula": "Bi6O8F", "space_group": "R-3", "property": "Bader charges", "method": {"name": "r²SCAN, with Bader's analysis of the density", "program": "our DFT code", "known_error": "In our tests on over 100 crystals, our DFT code's and VASP's mean charges of an element differed by 0.01 e in the median, and by about 0.3 e at most, in perchlorates, where our DFT code's match a calculation with all the electrons."}, "notes": ["A Bader charge is not an oxidation state: in a salt it's usually smaller, and in an alloy it also counts how the atoms share the space.", "Our own script averages the atoms' charges, and gives any maximum of the density on a bond between two like atoms of a non-metal or metalloid to those atoms.", "Electrons between the atoms, as in an electride, count as an atom's unless the density has a maximum there.", "The values leave out spin–orbit coupling."], "values": {"mean_charges_e": {"Bi": 1.81, "O": -1.25, "F": -0.86}, "mean_basin_volumes_Å3": {"Bi": 21.0, "O": 14.3, "F": 15.2}}, "structure": {"cell": {"a": 6.967, "c": 18.243}, "sites": [["Bi", "18f", 0.004, 0.3037, 0.5809], ["O", "6c", 0, 0, 0.3698], ["O", "18f", -0.0019, 0.3157, 0.4582], ["F", "3a", 0, 0, 0]], "relaxed_in": "r²SCAN", "starting_structure": "a calculated one from the Alexandria database"}, "ground_state": {"method": "r²SCAN", "program": "our DFT code", "energy_above_hull_meV_per_atom": 112, "magnetic_order": "none"}, "notes_on_the_results": {"notes": ["The remaining notes are on the crystal's structure and ground state.", "The ground state's Fermi level lies about 0.6 eV above a gap of about 2.6 eV, with 1 electron between them for every 15 atoms.", "Spin–orbit coupling takes the ground state's density of states at the Fermi level from 0.24 to 0.36 per eV per atom."]}, "run_times": {"this_property": ["Our DFT code, r²SCAN single point with Bader charges (15 atoms, 7×7×7 k-mesh): 27 s on 16 vCPUs (Intel Xeon)."]}}